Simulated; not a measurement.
{"formula": "UCl4F", "space_group": "I4/m", "property": "effective masses", "method": {"name": "r²SCAN+rVV10 without spin–orbit coupling or phonons, as the bare bands' conductivity masses, averaged over each edge's carriers at 300 K", "program": "The DFT code and BoltzTraP2 26.3.1"}, "notes": ["A carrier's mass is the harmonic mean over directions.", "The distance to the next band is the least at one k-point, among the states within 0.1 eV of the edge.", "The masses are averaged over magnetic domains.", "The moments are held in their order, which a real crystal may have lost at 300 K. Another order, even of nearly the same energy, can halve or double a heavy mass.", "Values are capped at 50 mₑ. A heavier mass is only rough, and the interpolation's noise can make it far too light.", "In reality an actinide's 5f bands are much changed by spin–orbit coupling and by correlation, which are left out, so the figures for any edge that is made of them are only a rough guide.", "The remaining notes are on the crystal's structure and ground state.", "A partly filled 5f shell has several states in r²SCAN, and a calculation can end in one that is up to 0.1 eV per atom above the lowest, with another gap and another ranking of the magnetic orders. In our tests against measurement, r²SCAN bound uranium's fluorides and chlorides too strongly, by 0.06 to 0.24 eV per atom, and most at its highest valences.", "The ground state's moments on uranium are the spins alone, without the orbital moments that spin–orbit coupling brings. The real moments on uranium, and their order, may be quite different, or they may vanish.", "r²SCAN puts the filled 5f levels of uranium too high and the empty ones too low, so the real gap may be much wider than r²SCAN's, as it was by 1.5 to 2 eV in our tests of three dioxides.", "With spin–orbit coupling a gap in r²SCAN+rVV10 is usually too narrow, so it needn't be nearer the real one than the gap without.", "r²SCAN+rVV10 can choose the wrong magnetic order, or give one to a crystal that really has none."], "caution": "Some of these results are doubtful; see the notes after them.", "values": {"electron_mass_mₑ": 24, "electron_masses_by_direction_mₑ": {"in the ab plane": "over 50", "along c": 9.2}, "electron_density_of_states_mass_mₑ": 21, "effective_density_of_conduction_states_at_300_K_per_cm3": 2.4e+21, "distance_to_the_next_conduction_band_of_its_spin_eV": 0.07, "hole_mass_mₑ": "over 50", "hole_masses_by_direction_mₑ": {"in the ab plane": "over 50", "along c": "over 50"}, "hole_density_of_states_mass_mₑ": 37, "effective_density_of_valence_states_at_300_K_per_cm3": 5.7e+21, "distance_to_the_next_valence_band_of_its_spin_eV": 0.78}, "structure": {"cell": {"a": 8.57, "c": 4.469}, "sites": [["U", "2a", 0, 0, 0], ["Cl", "8h", 0.0776, 0.278, 0], ["F", "2b", 0, 0, 0.5]], "relaxed_in": "r²SCAN+rVV10", "starting_structure": "a calculated one from the Alexandria database"}, "ground_state": {"method": "r²SCAN+rVV10", "program": "dft", "energy_above_hull_meV_per_atom": 3, "magnetic_order": "antiferromagnetic"}, "notes_on_the_results": {"notes": ["Electrons: 150 mₑ in the ab plane and 9.17 along c, with a harmonic mean of 24.4. Their density-of-states mass, with all bands and valleys, is 20.8 mₑ. At the edge's own wavevector, the next band of its spin lies 0.09 eV higher. Among the states within 0.1 eV of the edge, that vertical distance falls to about 0.07 eV.", "Holes: 9400 mₑ in the ab plane and 38000 along c, with a harmonic mean of 13000. Their density-of-states mass, with all bands and valleys, is 37.3 mₑ. At the edge's own wavevector, the next band of its spin lies 0.97 eV lower. Among the states within 0.1 eV of the edge, that vertical distance falls to about 0.78 eV.", "HSE06 puts a band edge in another valley, so the masses may differ from these.", "The gap of these bands, 1.63 eV, is well under HSE06's, 3.62, so their edges may be other states than the real ones, or have other shapes.", "The magnetic cell is twice as large as the crystal's primitive cell. That folds the bands, so the next band can be the same one, brought from another wavevector."], "on_the_method": {"known_error": "We have no test on magnets or on bands as narrow as its electrons' and holes', whose masses depend strongly on the functional, and whose real carriers often hop as small polarons."}}, "run_times": {"this_property": ["r²SCAN+rVV10 single point with band energies, 5 runs (12 atoms, 180 k-points, spin-polarised): from 12 s (bands at 2 k-points) to 71 s (bands at 320 k-points) on 16 vCPUs, summing to 3.2 min.", "BoltzTraP2, band interpolation and Boltzmann transport (12 atoms, 20 bands, 113 irreducible k-points): 6 s on 4 vCPUs (AMD EPYC).", "Together these used 52 vCPU-minutes."]}}